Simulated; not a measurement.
{"fragment": "Al(N(CH3)2)(CH3)", "formula": "AlC3H9N", "face": "D0₂₃-ZrAl₃(110)", "about": "Part of a network of reactions for the thermal atomic layer deposition of ZrAl3 on itself. The slab was cut from the crystal at rev-vdW-DF2's lattice (a = 4.007, c = 17.296 Å), and is 8.6 Å thick, with its lowest 57% of atoms held and Al outermost. In rev-vdW-DF2 it had the lowest surface energy of 26 endings of 5 low-index faces that aren't polar, each in its smallest cell, at chemical potentials midway between those of the film's equilibria with its two neighbouring solids. In rev-vdW-DF2's tests of this slab with Cl, CO and an adatom, a finer k-mesh than the energies' moved an energy of adsorption by up to 0.03 eV (1.9%), a wider cell (where the site was the same) by 0.01 eV (0.7%), and more held layers by 0.05 eV (3.6%), where the percentages are of those energies' mean size. The film is taken to be this form of the crystal, though it may grow in another, or be amorphous.", "method": "Plane-wave PAW DFT. rev-vdW-DF2 made the structures and vibrations, from starts that learned potentials proposed, and r²SCAN+rVV10, optB88-vdW and RPBE are single points on those structures. optB88-vdW is close kin to rev-vdW-DF2, so their agreement shows little, and RPBE has no dispersion, so it binds large fragments too weakly. A star marks what is adsorbed. Each fragment is alone in its cell on a clean face, where a film that grows is crowded and rough. Energies are electronic, with no zero-point energy unless they say so. The slab is Al66Zr18, with its lowest 48 atoms held, in a cell of 1.47 nm² by 25 Å, with a dipole correction. Its k-mesh is 2×2 shifted for structures and 3×3 shifted for energies, which are extrapolated from a Gaussian smearing of 0.2 eV. Each energy had a search for lower electronic states. rev-vdW-DF2's also tested for a magnet, and the other methods have spin only where it found one. Free molecules and solids were relaxed in rev-vdW-DF2 too, in cells and meshes of their own, and each method has one cutoff for them and the slab. Atoms count as bonded within 1.22 times the sum of their covalent radii plus 0.1 Å, and hollows of different stacking aren't told apart. Wavenumbers are with the slab held still, so by the reduced mass the stretch of a bond to one of its atoms is too low, by up to about half where that atom is much the lighter.", "search": "The learned potential PET-MAD relaxed 112 starts, which were made by docking it at random sites. It then tried 96 changes to the lowest. Another learned potential relaxed 144 more starts. DFT relaxed 2 of the proposed structures.", "known_errors": ["Against 9 binding energies of H, O and small molecules on Ru, Rh and Ir, derived from measurements, the mean absolute error was 0.33 eV (29% of the mean size) in rev-vdW-DF2, 0.49 (43%) in r²SCAN+rVV10, 0.33 (29%) in optB88-vdW and 0.29 (25%) in RPBE. In rev-vdW-DF2, all of them were too strong. RPBE's error is mostly that of NH₃ and two alkanes, which it binds too weakly or not at all. In rev-vdW-DF2, 7 differences between them of over 0.2 eV (0.61 on average) were 25% off, and 100% had the right sign. So rev-vdW-DF2 missed our pass mark (0.2 eV and 25%, with differences under 50% off and 85% right in sign). Trends between faces are barely tested. No measured case had a halogen, a precursor or a large ligand, or was on Mo or a compound.", "In all 26 whole reactions that were checked against tabulated enthalpies (of metal halides, carbonyls and RuO₄), all four methods put the way from the gaseous precursor to the film too far uphill, by a mean 1.6 to 1.9 eV a molecule (47% to 57% of the mean size). Their spread doesn't show this error, and how it's shared among the steps is unknown.", "A random 75 early fragments were searched again, about three times as hard and from another seed. In rev-vdW-DF2 that found a state over 0.1 eV lower (3% of a mean formation energy) in 6 of them, by at most 0.8 eV. The larger ones among them had had about 50 to 65 starts on PET-MAD, where later ones have 112."], "first_starts_that_became_something_else_on_PET-MAD": {"Al(N(CH3)2)* + CH3*": 1}, "formation_energy_eV": {"reaction": "Al(solid) + 3 CH4(g) + NH3(g) → Al(N(CH3)2)(CH3)* + 3 H2(g)", "rev-vdW-DF2": 0.48, "r²SCAN+rVV10": 0.7, "optB88-vdW": 0.31, "RPBE": 1.82, "range": "1.51 eV, 182% of their mean size (0.39 eV without RPBE)", "signs": "agree"}, "in_rev-vdW-DF2": {"bonded": "Al to 4 Al and 1 Zr; N to 1 Al", "bonds_to_the_slab_Å": {"Al1–Zr(s)": [2.84], "Al1–Al(s)": [2.86, 2.87, 3.13, 3.15], "N10–Al(s)": [2.0]}, "own_bonds_Å": {"Al1–C2": 1.98, "Al1–N10": 2.0, "C6–N10": 1.48, "N10–C11": 1.48}, "bader_charge_e": -0.46, "bader_charges_e": {"Al1": 1.2, "C2": -0.71, "C6": 0.29, "N10": -1.51, "C11": 0.28}, "work_function_eV": {"clean": 4.21, "with_it": 3.93}, "d_band_centre_of_the_bonded_atoms_when_clean_eV": 1.24, "largest_move_of_a_slab_atom_Å": 0.22, "poses_and_their_eV_above_it_on_the_structures_mesh": [["Al to 4 Al and 1 Zr; N to 1 Al", 0.0], ["Al to 2 Al and 1 Zr; N to 1 Al", 0.08]], "structure_Å": "Al1 0.00 0.00 1.32; C2 -1.01 -0.33 3.00; H3 -0.96 0.55 3.67; H4 -2.07 -0.53 2.81; H5 -0.60 -1.19 3.55; C6 2.35 -1.17 2.61; H7 1.99 -2.11 2.14; H8 1.93 -1.11 3.63; H9 3.45 -1.23 2.68; N10 1.94 0.00 1.80; C11 2.38 1.23 2.47; H12 2.07 2.12 1.90; H13 3.48 1.25 2.57; H14 1.95 1.29 3.49; Zr(s) -0.24 0.31 -1.49; Al(s) -0.70 2.77 0.05; Al(s) -2.73 0.79 -0.02; Al(s) 2.46 -0.17 -0.12; Al(s) 0.33 -2.32 -0.34"}, "run_times": ["a search for a fragment's poses with the learned potential PET-MAD (98 atoms): 815 s on 16 vCPUs (AMD EPYC).", "relaxations with a learned potential, and not DFT (98 atoms): 28 s on one shared H100.", "rev-vdW-DF2 relaxation of a slab, 3 runs (84 to 98 atoms): 34 to 267 s each on 16 vCPUs (AMD EPYC, Intel Xeon).", "rev-vdW-DF2 single point on a slab, with a search for lower electronic states, 4 runs (84 to 98 atoms): 63 to 1,081 s each on 16 vCPUs (AMD EPYC, Intel Xeon).", "r²SCAN+rVV10 single point on a slab, with a search for lower electronic states, 2 runs (84 to 98 atoms): 99 to 190 s each on 16 vCPUs (AMD EPYC, Intel Xeon).", "optB88-vdW single point on a slab, with a search for lower electronic states, 2 runs (84 to 98 atoms): 56 to 152 s each on 16 vCPUs (AMD EPYC, Intel Xeon).", "RPBE single point on a slab, with a search for lower electronic states, 2 runs (84 to 98 atoms): 31 to 46 s each on 16 vCPUs (AMD EPYC).", "rev-vdW-DF2 force constants of an adsorbate by finite differences in the DFT code, 3 runs (98 atoms): 516 to 648 s each on 16 vCPUs (AMD EPYC, Intel Xeon)."]}